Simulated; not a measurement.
{"fragment": "Al(EtCp)Cl2", "formula": "AlC7H9Cl2", "abbreviations": {"EtCp": "ethylcyclopentadienyl, C7H9"}, "face": "Ni₂Al₃(10-11)", "about": "Part of a network of reactions for the thermal atomic layer deposition of Ni2Al3 on itself. The slab was cut from the crystal at rev-vdW-DF2's lattice (a = 4.023, c = 4.895 Å), and is 8.5 Å thick, with its lowest 56% of atoms held and Al outermost. In rev-vdW-DF2 it had the lowest surface energy of 27 endings of 9 low-index faces that aren't polar, each in its smallest cell, at chemical potentials midway between those of the film's equilibria with its two neighbouring solids. In rev-vdW-DF2's tests of this slab with Cl, CO and an adatom, a finer k-mesh than the energies' moved an energy of adsorption by up to 0.01 eV (0.9%), a wider cell (where the site was the same) by 0.01 eV (0.9%), and more held layers by 0.04 eV (2.9%), where the percentages are of those energies' mean size.", "method": "Plane-wave PAW DFT. rev-vdW-DF2 made the structures and vibrations, from starts that learned potentials proposed, and r²SCAN+rVV10, optB88-vdW and RPBE are single points on those structures. optB88-vdW is close kin to rev-vdW-DF2, so their agreement shows little, and RPBE has no dispersion, so it binds large fragments too weakly. A star marks what is adsorbed. Each fragment is alone in its cell on a clean face, where a film that grows is crowded and rough. Energies are electronic, with no zero-point energy unless they say so. The slab is Al96Ni48, with its lowest 80 atoms held, in a cell of 1.93 nm² by 27.5 Å, with a dipole correction. Its k-mesh is 2×2 shifted for structures and 3×3 for energies, which are extrapolated from a Gaussian smearing of 0.2 eV. Each energy had a search for lower electronic states. rev-vdW-DF2's also tested for a magnet, and the other methods have spin only where it found one. Free molecules and solids were relaxed in rev-vdW-DF2 too, in cells and meshes of their own, and each method has one cutoff for them and the slab. Atoms count as bonded within 1.22 times the sum of their covalent radii plus 0.1 Å, and hollows of different stacking aren't told apart. Wavenumbers are with the slab held still, so by the reduced mass the stretch of a bond to one of its atoms is too low, by up to about half where that atom is much the lighter.", "search": "The learned potential PET-MAD relaxed 112 starts, which were made by docking it at random sites. It then tried 96 changes to the lowest. Another learned potential relaxed 144 more starts. DFT relaxed 4 of the proposed structures.", "known_errors": ["Against 9 binding energies of H, O and small molecules on Ru, Rh and Ir, derived from measurements, the mean absolute error was 0.33 eV (29% of the mean size) in rev-vdW-DF2, 0.49 (43%) in r²SCAN+rVV10, 0.33 (29%) in optB88-vdW and 0.29 (25%) in RPBE. In rev-vdW-DF2, all of them were too strong. RPBE's error is mostly that of NH₃ and two alkanes, which it binds too weakly or not at all. In rev-vdW-DF2, 7 differences between them of over 0.2 eV (0.61 on average) were 25% off, and 100% had the right sign. So rev-vdW-DF2 missed our pass mark (0.2 eV and 25%, with differences under 50% off and 85% right in sign). Trends between faces are barely tested. No measured case had a halogen, a precursor or a large ligand, or was on Mo or a compound.", "In all 26 whole reactions that were checked against tabulated enthalpies (of metal halides, carbonyls and RuO₄), all four methods put the way from the gaseous precursor to the film too far uphill, by a mean 1.6 to 1.9 eV a molecule (47% to 57% of the mean size). Their spread doesn't show this error, and how it's shared among the steps is unknown.", "A random 75 early fragments were searched again, about three times as hard and from another seed. In rev-vdW-DF2 that found a state over 0.1 eV lower (3% of a mean formation energy) in 6 of them, by at most 0.8 eV. The larger ones among them had had about 50 to 65 starts on PET-MAD, where later ones have 112."], "first_starts_that_became_something_else_on_PET-MAD": {"Al(EtCp)Cl* + Cl*": 20, "AlCl2* + (EtCp)*": 1}, "adsorption_energy_eV": {"reaction": "Al(EtCp)Cl2(g) → Al(EtCp)Cl2*", "rev-vdW-DF2": -2.52, "r²SCAN+rVV10": -2.48, "optB88-vdW": -2.68, "RPBE": -1.27, "range": "1.41 eV, 63% of their mean size (0.20 eV without RPBE)", "signs": "agree"}, "formation_energy_eV": {"reaction": "Al(solid) + 7 CH4(g) + 2 HCl(g) → Al(EtCp)Cl2* + 10.5 H2(g)", "rev-vdW-DF2": 2.2, "r²SCAN+rVV10": 2.96, "optB88-vdW": 1.8, "RPBE": 4.64, "range": "2.84 eV, 98% of their mean size (1.16 eV without RPBE)", "signs": "agree"}, "desorption": {"about": "Whole, by detailed balance with an ideal gas, assuming that every collision sticks with no barrier, on 15 sites a nm². It may react sooner. The adsorbate's atoms vibrate harmonically on a rigid slab, with imaginary modes and those under 50 cm⁻¹ raised to that, which understates the entropy of what is loosely bound.", "°C": [200, 300, 400], "rev-vdW-DF2_zero_point_change_on_adsorbing_eV": -0.05, "free_energy_of_adsorption_at_10_Pa_eV": {"rev-vdW-DF2": [-1.21, -0.94, -0.68], "r²SCAN+rVV10": [-1.18, -0.91, -0.65], "optB88-vdW": [-1.38, -1.11, -0.85], "RPBE": [0.03, 0.3, 0.57]}, "log10_rate_constant_per_s": {"rev-vdW-DF2": [-9.2, -4.6, -1.4], "r²SCAN+rVV10": [-8.8, -4.3, -1.2], "optB88-vdW": [-10.9, -6.1, -2.7], "RPBE": [4.1, 6.4, 7.9], "range": [15.0, 12.5, 10.6], "range_without_RPBE": [2.1, 1.8, 1.5]}}, "in_rev-vdW-DF2": {"bonded": "Al to 1 Al; Cl to 1 Al (×2)", "bonds_to_the_slab_Å": {"Al1–Al(s)": [2.52], "Cl18–Al(s)": [2.38], "Cl19–Al(s)": [2.37]}, "own_bonds_Å": {"C2–C6": 1.52, "C6–C9": 1.5, "C9–C10": 1.39, "Al1–C12": 2.04, "C10–C12": 1.46, "Al1–C14": 2.49, "C12–C14": 1.45, "C9–C16": 1.43, "C14–C16": 1.39, "Al1–Cl18": 2.41, "Al1–Cl19": 2.41}, "bader_charge_e": -1.43, "bader_charges_e": {"Al1": 1.13, "C2": 0.02, "C6": 0.06, "C9": -0.04, "C10": -0.12, "C12": -0.52, "C14": -0.13, "C16": -0.08, "Cl18": -0.89, "Cl19": -0.89}, "work_function_eV": {"clean": 3.88, "with_it": 3.96}, "largest_move_of_a_slab_atom_Å": 0.3, "wavenumbers_cm-1": "40 44 54 65 73 80 106 115 117 140 170 175 189 207 230 257 268 299 413 450 596 615 640 722 737 770 800 831 863 897 970 996 1017 1040 1050 1060 1183 1212 1221 1287 1322 1356 1370 1382 1414 1436 1444 1512 2689 2919 2930 2981 3001 3076 3095 3128 3136", "poses_and_their_eV_above_it_on_the_structures_mesh": [["Al to 1 Al; Cl to 1 Al (×2)", 0.0], ["Al to 4 Al; C to 1 Al (×3); Cl to 1 Al (×2)", 0.12]], "structure_Å": "Al1 0.00 0.00 2.51; C2 -4.92 0.59 3.47; H3 -4.98 0.32 4.54; H4 -4.61 -0.30 2.91; H5 -5.94 0.87 3.14; C6 -3.94 1.74 3.26; H7 -4.31 2.65 3.78; H8 -3.96 2.03 2.18; C9 -2.53 1.46 3.68; C10 -1.99 0.26 4.13; H11 -2.53 -0.68 4.28; C12 -0.58 0.46 4.41; H13 0.00 -0.15 5.11; C14 -0.31 1.86 4.13; H15 0.64 2.36 4.27; C16 -1.49 2.44 3.67; H17 -1.60 3.47 3.34; Cl18 0.16 -2.41 2.54; Cl19 2.35 0.53 2.50; Al(s) -0.51 0.27 0.06; Al(s) 0.33 -2.66 0.17; Al(s) 2.55 0.58 0.14"}, "run_times": ["a search for a fragment's poses with the learned potential PET-MAD (163 atoms): 2,316 s on 16 vCPUs (Intel Xeon).", "relaxations with a learned potential, and not DFT (163 atoms): 45 s on one shared H100.", "rev-vdW-DF2 relaxation of a slab, 5 runs (144 to 163 atoms): 128 to 1,408 s each on 16 vCPUs (AMD EPYC, Intel Xeon).", "rev-vdW-DF2 single point on a slab, with a search for lower electronic states, 2 runs (144 atoms): 99 to 707 s each on 16 vCPUs (AMD EPYC, Intel Xeon).", "r²SCAN+rVV10 single point on a slab, with a search for lower electronic states, 2 runs (144 to 163 atoms): 380 to 509 s each on 16 vCPUs (AMD EPYC, Intel Xeon).", "optB88-vdW single point on a slab, with a search for lower electronic states, 2 runs (144 to 163 atoms): 102 to 226 s each on 16 vCPUs (AMD EPYC).", "RPBE single point on a slab, with a search for lower electronic states, 2 runs (144 to 163 atoms): 76 to 251 s each on 16 vCPUs (AMD EPYC, Intel Xeon).", "a run of the DFT code that needed more memory (163 atoms): 293 s on 16 vCPUs (AMD EPYC).", "rev-vdW-DF2 single point on a slab, with a search for lower electronic states (163 atoms): 543 s on 32 vCPUs (Intel Xeon).", "rev-vdW-DF2 force constants of an adsorbate by finite differences in the DFT code, 4 runs (163 atoms): 804 to 1,396 s each on 16 vCPUs (AMD EPYC)."]}